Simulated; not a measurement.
{"series": "S (in place of Ru) paired with another guest in Ru", "what_changes": "the other guest", "about": "These values are gathered from the members' own records, and the series may have further members that aren't given here. A pair of members is compared in the methods that have both. The methods disagree on it if two put it in opposite orders, each by more than any stated margin, and it's otherwise too close to tell if one is within that margin. Signs are counted likewise. A percentage is null where the mean size is within the margin. Agreement between methods doesn't show that they're right.", "quantities": [{"quantity": "the greatest binding energy among the forms calculated, positive where the two attract, in eV", "methods_and_checks": ["Plane-wave PAW DFT in VASP 6.6.1, at 0 K and with no zero-point energy, in one periodic supercell of the ideal crystal. The learned potential PET-MAD proposed starts, and r²SCAN relaxed them. PBEsol and RPBE are single points on those structures, scaled to each one's own volume, and might themselves prefer others. All three share r²SCAN's corrections for a denser k-mesh and for elastic images. Against five measured pairs of substitutional metals in Cu and Ag, r²SCAN's mean error is 0.03 eV (29%), and it missed our mark on their differences, so close members may be out of order. It binds six measured pairs with interstitial guests in Nb and Ta 8 to 80% too weakly, which met our mark for two interstitials, and missed it for an interstitial with a substitutional guest. Compounds haven't been checked. In three tests in Al and Cu, a larger cell moved r²SCAN's values by 0.001 to 0.08 eV (2 to 60%)."], "members": [{"member": "Al (in place of Ru)", "note": "r²SCAN's are 3.02 Å apart. Its own record lists doubts.", "r²SCAN": 0.297, "PBEsol": 0.334, "RPBE": 0.297}, {"member": "C (between the sites)", "note": "r²SCAN's are 1.77 Å apart. Its own record lists doubts.", "r²SCAN": 0.586, "PBEsol": 0.645, "RPBE": 0.462}, {"member": "Cu (in place of Ru)", "note": "r²SCAN's are 2.99 Å apart.", "r²SCAN": 0.393, "PBEsol": 0.387, "RPBE": 0.37}, {"member": "F (off-centre in a vacancy of Ru)", "note": "r²SCAN's are 2.58 Å apart. Its own record lists doubts.", "r²SCAN": 1.414, "PBEsol": 1.353, "RPBE": 1.332}, {"member": "H (between the sites)", "note": "r²SCAN's are 2.42 Å apart.", "r²SCAN": 0.255, "PBEsol": 0.217, "RPBE": 0.249}, {"member": "N (between the sites)", "note": "r²SCAN's are 2.53 Å apart. Its own record lists doubts.", "r²SCAN": 0.986, "PBEsol": 0.939, "RPBE": 0.934}, {"member": "O (between the sites)", "note": "r²SCAN's are 2.07 Å apart. Its own record lists doubts.", "r²SCAN": 1.249, "PBEsol": 1.344, "RPBE": 1.266}, {"member": "Ti (in place of Ru)", "note": "r²SCAN's are 2.67 Å apart. Its own record lists doubts.", "r²SCAN": 0.343, "PBEsol": 0.328, "RPBE": 0.313}], "agreement": {"margin": 0.02, "all methods": {"on_each_member's_sign": {"agree": 8, "disagree": 0}, "on_each_pair's_order": {"agree": 26, "disagree": 0, "too_close_to_tell": 2}}, "PBEsol against r²SCAN": {"on_each_member's_sign": {"agree": 8, "disagree": 0}, "on_each_pair's_order": {"agree": 26, "disagree": 0, "too_close_to_tell": 2}, "mean_difference": 0.003, "mean_absolute_difference_as_percent_of_the_mean_size": 6.5, "mean_absolute_difference_in_changes_between_members_as_percent_of_their_mean_size": 12.4}, "RPBE against r²SCAN": {"on_each_member's_sign": {"agree": 8, "disagree": 0}, "on_each_pair's_order": {"agree": 27, "disagree": 0, "too_close_to_tell": 1}, "mean_difference": -0.0375, "mean_absolute_difference_as_percent_of_the_mean_size": 6.0, "mean_absolute_difference_in_changes_between_members_as_percent_of_their_mean_size": 10.3}}}, {"quantity": "the binding energy of the closest form calculated (r²SCAN's lowest of any within 0.15 Å of the least distance), positive where the two attract, in eV", "methods_and_checks": ["Plane-wave PAW DFT in VASP 6.6.1, at 0 K and with no zero-point energy, in one periodic supercell of the ideal crystal. The learned potential PET-MAD proposed starts, and r²SCAN relaxed them. PBEsol and RPBE are single points on those structures, scaled to each one's own volume, and might themselves prefer others. All three share r²SCAN's corrections for a denser k-mesh and for elastic images. Against five measured pairs of substitutional metals in Cu and Ag, r²SCAN's mean error is 0.03 eV (29%), and it missed our mark on their differences, so close members may be out of order. It binds six measured pairs with interstitial guests in Nb and Ta 8 to 80% too weakly, which met our mark for two interstitials, and missed it for an interstitial with a substitutional guest. Compounds haven't been checked. In three tests in Al and Cu, a larger cell moved r²SCAN's values by 0.001 to 0.08 eV (2 to 60%)."], "members": [{"member": "Al (in place of Ru)", "note": "r²SCAN's are 3.02 Å apart. Its own record lists doubts.", "r²SCAN": 0.297, "PBEsol": 0.334, "RPBE": 0.297}, {"member": "C (between the sites)", "note": "r²SCAN's are 1.77 Å apart. Its own record lists doubts.", "r²SCAN": 0.586, "PBEsol": 0.645, "RPBE": 0.46}, {"member": "Cu (in place of Ru)", "note": "r²SCAN's are 2.36 Å apart.", "r²SCAN": 0.116, "PBEsol": 0.09, "RPBE": 0.075}, {"member": "F (off-centre in a vacancy of Ru)", "note": "r²SCAN's are 2.58 Å apart. Its own record lists doubts.", "r²SCAN": 1.414, "PBEsol": 1.353, "RPBE": 1.332}, {"member": "H (between the sites)", "note": "r²SCAN's are 2.17 Å apart.", "r²SCAN": 0.061, "PBEsol": -0.015, "RPBE": 0.066}, {"member": "N (between the sites)", "note": "r²SCAN's are 2.53 Å apart. Its own record lists doubts.", "r²SCAN": 0.986, "PBEsol": 0.939, "RPBE": 0.934}, {"member": "O (between the sites)", "note": "r²SCAN's are 2.07 Å apart. Its own record lists doubts.", "r²SCAN": 1.249, "PBEsol": 1.344, "RPBE": 1.266}, {"member": "Ti (in place of Ru)", "note": "r²SCAN's are 2.67 Å apart. Its own record lists doubts.", "r²SCAN": 0.343, "PBEsol": 0.328, "RPBE": 0.313}], "agreement": {"margin": 0.02, "all methods": {"on_each_member's_sign": {"agree": 7, "disagree": 0, "too_close_to_tell": 1}, "on_each_pair's_order": {"agree": 25, "disagree": 0, "too_close_to_tell": 3}}, "PBEsol against r²SCAN": {"on_each_member's_sign": {"agree": 7, "disagree": 0, "too_close_to_tell": 1}, "on_each_pair's_order": {"agree": 26, "disagree": 0, "too_close_to_tell": 2}, "mean_difference": -0.00425, "mean_absolute_difference_as_percent_of_the_mean_size": 8.2, "mean_absolute_difference_in_changes_between_members_as_percent_of_their_mean_size": 11.8}, "RPBE against r²SCAN": {"on_each_member's_sign": {"agree": 8, "disagree": 0}, "on_each_pair's_order": {"agree": 26, "disagree": 0, "too_close_to_tell": 2}, "mean_difference": -0.0386, "mean_absolute_difference_as_percent_of_the_mean_size": 7.0, "mean_absolute_difference_in_changes_between_members_as_percent_of_their_mean_size": 9.2}}}]}